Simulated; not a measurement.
{"formula": "InSn(BF4)F2", "space_group": "C2", "property": "phonon spectrum", "method": {"name": "harmonic phonons by finite displacements in r²SCAN+rVV10", "program": "Our DFT code for the forces and phonopy 4.13 for the dynamical matrices, with our own scripts for the force constants, their interpolation and the sums", "known_error": "In our tests of r²SCAN, 11 of 136 crystals with a measured structure had an imaginary mode, and in 7 crystals whose lowest mode was at 20i to 73i cm⁻¹, VASP's lay within 9 cm⁻¹ of it. Those tests had phonopy's usual interpolation, and not this one, which hasn't been tested against measurement. It's least sure for the softest sound waves, which it can make too stiff or too soft, above all in layers, chains or molecules."}, "notes": ["The force constants are from frozen waves at 6 distinct wavevectors, on a superlattice that is at least 10 Å across.", "The LO–TO splitting is from Born charges and ε∞ found by perturbation theory in our DFT code with r²SCAN.", "The optical frequencies at Γ are without the shift of the longitudinal modes.", "The zone's boundary is listed only where a wave doubles the cell.", "A negative frequency is an imaginary one.", "Wavevectors q are in the reciprocal axes of the conventional cell. After ≡ comes the shortest equivalent one.", "The values leave out spin–orbit coupling.", "The remaining notes are on the crystal's structure and ground state.", "The gap of a halide in r²SCAN+rVV10 is typically 25 to 35% too narrow, by our tests."], "caution": "Some of these results are doubtful; see the notes after them.", "values": {"has_imaginary_modes": true, "most_imaginary_frequency_cm-1": -31, "most_imaginary_at": "Γ", "highest_frequency_cm-1": 1130, "optical_frequencies_at_gamma_cm-1": [-31, 22, 46, 59, 83, 92, 103, 105, 138, 139, 212, 217, 230, 338, 380, 407, 468, 502, 518, 526, 761, 978, 1049, 1087], "highest_longitudinal_frequency_at_gamma_cm-1": 1128, "frequencies_at_zone_boundary_cm-1": {"q = (1, 0, 0) ≡ (0, 1, 0)": [-28, -5, 19, 26, 32, 48, 69, 79, 89, 105, 109, 137, 139, 213, 217, 240, 338, 383, 405, 503, 509, 526, 537, 762, 978, 1075, 1087], "q = (1/2, 1/2, 1/2)": [-28, 17, 33, 40, 55, 62, 69, 80, 92, 107, 122, 134, 185, 212, 228, 230, 334, 373, 408, 482, 504, 514, 528, 761, 997, 1045, 1127], "q = (1/2, 1/2, 0)": [-23, 5, 30, 34, 52, 53, 68, 79, 92, 117, 120, 164, 176, 200, 223, 227, 336, 370, 438, 468, 504, 514, 530, 761, 1030, 1042, 1093], "q = (1, 0, 1/2) ≡ (0, 1, 1/2)": [-22, 32, 38, 50, 53, 58, 65, 82, 89, 101, 109, 138, 149, 196, 219, 229, 335, 380, 432, 462, 504, 522, 528, 761, 993, 1040, 1103], "q = (0, 0, 1/2)": [-22, 39, 45, 51, 53, 53, 65, 82, 88, 101, 106, 139, 150, 198, 218, 228, 334, 381, 441, 458, 505, 522, 527, 761, 993, 1040, 1106]}, "dispersion_cm-1": {"(ζ, 0, 0)": {"ζ = 0": [-29, 0, 0, 0, 28, 46, 59, 90, 94, 103, 124, 138, 161, 212, 221, 230, 338, 380, 456, 468, 502, 518, 528, 761, 1024, 1049, 1095], "ζ = 1/2*": [-23, -1, 31, 34, 52, 54, 68, 80, 91, 118, 119, 164, 176, 200, 224, 226, 336, 370, 442, 465, 504, 514, 531, 761, 1031, 1041, 1093], "ζ = 1": [-28, -5, 19, 26, 32, 48, 69, 79, 89, 105, 109, 137, 139, 213, 217, 240, 338, 383, 405, 503, 509, 526, 537, 762, 978, 1075, 1087]}, "(0, ζ, 0)": {"ζ = 0": [-31, 0, 0, 0, 22, 46, 62, 83, 92, 105, 112, 139, 142, 214, 217, 240, 338, 383, 407, 502, 509, 525, 537, 762, 978, 1075, 1087], "ζ = 1/2*": [-29, -4, 14, 19, 27, 46, 65, 81, 91, 105, 110, 139, 140, 213, 217, 240, 338, 383, 406, 502, 509, 526, 537, 762, 978, 1075, 1087], "ζ = 1": [-28, -5, 19, 26, 32, 48, 69, 79, 89, 105, 109, 137, 139, 213, 217, 240, 338, 383, 405, 503, 509, 526, 537, 762, 978, 1075, 1087]}, "(0, 0, ζ)": {"ζ = 0": [-27, 0, 0, 0, 42, 48, 59, 91, 94, 103, 105, 138, 143, 212, 217, 230, 338, 380, 447, 468, 505, 518, 526, 761, 981, 1049, 1123], "ζ = 1/4*": [-22, 18, 31, 45, 46, 53, 64, 78, 89, 104, 115, 141, 145, 204, 219, 229, 336, 380, 440, 466, 505, 519, 527, 761, 989, 1043, 1117], "ζ = 1/2": [-22, 39, 45, 51, 53, 53, 65, 82, 88, 101, 106, 139, 150, 198, 218, 228, 334, 381, 441, 458, 505, 522, 527, 761, 993, 1040, 1106]}}, "density_of_states": {"bin_width_cm-1": 100, "percent_of_modes": [29, 15, 11, 7, 7, 11, 0, 4, 0, 2, 7, 2], "percent_imaginary": 3.9}, "mean_frequency_cm-1": null, "zero_point_energy_meV_per_atom": null, "vibrational_entropy_J_per_K_mol_atoms": null, "isochoric_heat_capacity_J_per_K_mol_atoms": null}, "structure": {"cell": {"a": 6.733, "b": 13.036, "c": 5.359, "beta": 132.34}, "sites": [["In", "2a", 0, 0, 0], ["Sn", "2b", 0, 0.7475, 0.5], ["B", "2b", 0, 0.2587, 0.5], ["F", "4c", -0.0763, 0.3192, 0.2341], ["F", "4c", 0.2184, 0.6313, 0.8378], ["F", "4c", 0.2159, 0.195, 0.6059]], "relaxed_in": "r²SCAN+rVV10", "starting_structure": "a calculated one from the Alexandria database"}, "ground_state": {"method": "r²SCAN+rVV10", "program": "our DFT code", "energy_above_hull_meV_per_atom": 79, "magnetic_order": "none"}, "notes_on_the_results": {"notes": ["For the interpolation, each force constant, apart from the dipoles' part, which is summed by Ewald's method, is shared among its pair's periodic images, with weights that fall as the seventh power of their distance, and the shares are then adjusted to meet Born and Huang's conditions of rotational invariance and zero stress. That leaves the modes at the superlattice's own wavevectors as they were calculated.", "There are imaginary modes at 6 of the 6 wavevectors that were calculated. The lowest calculated mode is 31i cm⁻¹ at Γ. It has 61% of its kinetic energy on In and 30% on F. In moves furthest. So the crystal would distort at 0 K, unless zero-point motion prevents it. Heat can make such a structure stable, which harmonic phonons can't show.", "The sums over the modes don't count as values, since they need every mode to be real. With every imaginary mode, which is 3.9% of all, taken as a real one of the same size, the sums over the zone give a mean frequency of 323 cm⁻¹, a zero-point energy of 60.1 meV per atom, and at 298 K an entropy of 32.4 and a heat capacity of 19.6 J/(K·mol of atoms). The lowest gap in the spectrum runs from 124 to 133 cm⁻¹.", "The dispersion's lines are in the reciprocal axes of the conventional cell, and run from Γ up to the wave that doubles the primitive cell. A point with * is interpolated, which is least sure for the lowest branches, and can make a real mode imaginary, or an imaginary one real. At ζ = 0 the longitudinal modes have their shift for that direction.", "The remaining notes are on the crystal's structure and ground state.", "The crystal's relaxation moved far from the starting structure."]}, "run_times": {"this_property": ["Our DFT code, r²SCAN+rVV10 single point, 33 runs (9 atoms, 96 k-points): 10 to 26 s each on 4 vCPUs, summing to 9.5 min.", "Our DFT code, r²SCAN+rVV10 single point, 100 runs (18 atoms, 48 k-points): 6 to 26 s each on 16 vCPUs, summing to 16 min.", "Our DFT code, r²SCAN DFPT permittivity and Born charges with their ground state (9 atoms, 63 k-points, further k-points of its own for the field's response): 11 s on 16 vCPUs (Intel Xeon).", "phonopy, phonon spectrum and thermal properties from given force constants (9 atoms): 3 s on 4 vCPUs (Intel Xeon).", "phonopy, phonon spectrum and thermal properties from given force constants (9 atoms): 25 s on 1 vCPU (Intel Xeon).", "phonopy, phonon density of states from given force constants (9 atoms): 10 s on 1 vCPU (Intel Xeon).", "phonopy, phonon dispersion from given force constants (9 atoms): 1 s on 1 vCPU (Intel Xeon).", "Together these used 5.0 vCPU-hours."]}}